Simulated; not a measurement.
{"formula": "Eu4MgTi3O12", "space_group": "P-1", "property": "electric field gradients and quadrupole couplings", "method": {"name": "r²SCAN", "program": "dft", "known_error": "In our tests on 74 crystals, none a known magnet or with a U, 83 quadrupole couplings lay typically 10% from the measured ones, but small ones can be far off, and in four salts with nearly degenerate d orbitals Fe's Mössbauer splittings were mostly 1.6 to 3 times too large."}, "notes": ["The gradients are for atoms at rest. Vzz is the tensor's principal value of largest size. A coupling is the size of eQVzz/h, for the isotope's tabulated quadrupole moment Q (Stone, IAEA, INDC(NDS)-0833, 2021). A site's number counts its element's sites in the structure's order.", "Spin–orbit coupling is left out, which can move the gradients at and beside Eu. In our tests it moved some heavy elements' by next to nothing, and Bi's in Bi₂Se₃ by over half.", "The gradients are those of the magnetic state, whose order, uneven filling of the orbitals or slight distortion can give a site a gradient or an asymmetry that the structure's symmetry forbids. Where it makes a site's atoms differ, the largest is given. An NQR line leaves out the hyperfine field of that order, which would split it.", "The remaining notes are on the crystal's structure and ground state.", "r²SCAN can make the volume of a compound of divalent Eu 5% too small. It also binds trivalent Eu too weakly, by about 0.6 eV for each Eu atom beyond its usual error, in our test against measurement.", "r²SCAN can choose the wrong magnetic order in a metal."], "caution": "Some of these results are doubtful; see the notes after them.", "values": {"sites": {"Eu1": {"Vzz_1e21_V_per_m2": null}, "Eu2": {"Vzz_1e21_V_per_m2": null}, "Mg": {"Vzz_1e21_V_per_m2": 0.28, "asymmetry": 0.77, "isotope": "25Mg", "quadrupole_coupling_size_MHz": 1.37, "highest_NQR_line_MHz": 0.375}, "Ti1": {"Vzz_1e21_V_per_m2": -7.31, "asymmetry": 0.11, "Vzz_axis": "towards a neighbouring O", "isotope": "49Ti", "quadrupole_coupling_size_MHz": 43.6, "highest_NQR_line_MHz": 9.34}, "Ti2": {"Vzz_1e21_V_per_m2": 6.25, "asymmetry": 0.12, "Vzz_axis": "towards a neighbouring O", "isotope": "49Ti", "quadrupole_coupling_size_MHz": 37.3, "highest_NQR_line_MHz": 7.99}, "Ti3": {"Vzz_1e21_V_per_m2": -1.17, "asymmetry": 0.46, "Vzz_axis": "towards a neighbouring O", "isotope": "49Ti", "quadrupole_coupling_size_MHz": 7.0, "highest_NQR_line_MHz": 1.47}, "O1": {"Vzz_1e21_V_per_m2": 0.89, "asymmetry": 0.86, "isotope": "17O", "quadrupole_coupling_size_MHz": 0.549, "highest_NQR_line_MHz": 0.149}, "O2": {"Vzz_1e21_V_per_m2": 1.87, "asymmetry": 0.23, "isotope": "17O", "quadrupole_coupling_size_MHz": 1.16, "highest_NQR_line_MHz": 0.344}, "O3": {"Vzz_1e21_V_per_m2": -2.01, "asymmetry": 0.63, "isotope": "17O", "quadrupole_coupling_size_MHz": 1.25, "highest_NQR_line_MHz": 0.351}, "O4": {"Vzz_1e21_V_per_m2": -1.73, "asymmetry": 0.8, "isotope": "17O", "quadrupole_coupling_size_MHz": 1.07, "highest_NQR_line_MHz": 0.293}, "O5": {"Vzz_1e21_V_per_m2": 1.43, "asymmetry": 0.42, "isotope": "17O", "quadrupole_coupling_size_MHz": 0.888, "highest_NQR_line_MHz": 0.258}, "O6": {"Vzz_1e21_V_per_m2": 1.59, "asymmetry": 0.66, "isotope": "17O", "quadrupole_coupling_size_MHz": 0.986, "highest_NQR_line_MHz": 0.276}}}, "structure": {"cell": {"a": 5.469, "b": 5.529, "c": 7.772, "alpha": 89.98, "beta": 89.94, "gamma": 89.91}, "sites": [["Eu", "2i", 0.0083, 0.5402, 0.7593], ["Eu", "2i", 0.4954, 0.0342, 0.7586], ["Mg", "1a", 0, 0, 0], ["Ti", "1b", 0, 0, 0.5], ["Ti", "1e", 0.5, 0.5, 0], ["Ti", "1h", 0.5, 0.5, 0.5], ["O", "2i", 0.0719, 0.0167, 0.2604], ["O", "2i", 0.2177, 0.2981, 0.9643], ["O", "2i", 0.2157, 0.2886, 0.5394], ["O", "2i", 0.2883, 0.7847, 0.5386], ["O", "2i", 0.2984, 0.783, 0.9638], ["O", "2i", 0.428, 0.5151, 0.2541]], "relaxed_in": "r²SCAN", "starting_structure": "a guess, made by putting other elements into another crystal's structure, and relaxing or resizing it with learned potentials"}, "ground_state": {"method": "r²SCAN", "program": "dft", "energy_above_hull_meV_per_atom": 0, "magnetic_order": "ferromagnetic", "kind_of_order_is_decided_in_this_method": false}, "notes_on_the_results": {"notes": ["In 10²¹ V/m², Vzz comes out as −11.8 (asymmetry 0.33) at Eu1 and −10.9 (asymmetry 0.40) at Eu2. That isn't given as a value, since the f shell isn't half full, and this calculation can't be relied on for which of its orbitals are filled.", "At Mg, O1, O2, O3, O4, O5 and O6, a coarser mesh of k-points may change the gradient by up to a quarter, or by 0.04 × 10²¹ V/m² where it is small.", "Where the asymmetry is near 1, Vzz's sign and axis say little.", "The remaining notes are on the crystal's structure and ground state.", "Its Eu has a moment of about 6 μB, which marks it as trivalent, or nearly so. The real trivalent ion has no moment in its ground state, since its orbital moment, which is left out here, cancels its spin. r²SCAN also puts its one empty majority-spin 4f level at or just above the Fermi level, which closes any real gap or makes it far too narrow.", "The magnetic order is undecided, since the lowest states are too close to rank with confidence.", "r²SCAN puts europium's filled 4f states too high, which often closes a gap, and then makes its magnetic order unreliable. In that functional the crystal's electrons nearly fill whole bands, so the real one may well be a semiconductor."]}, "run_times": {"this_property": ["r²SCAN single point with electric field gradients, 2 runs (20 atoms, spin-polarised): 7.9 min (378 k-points) and 12 min (768 k-points) on 16 vCPUs (Intel Xeon)."]}}